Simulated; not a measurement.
{"formula": "Pb2CoTeO6", "space_group": "P-1", "property": "lattice thermal conductivity", "of": {"temperature_K": 300}, "method": {"name": "harmonic phonons by finite displacements in r²SCAN+U", "program": "Our DFT code for the forces and phonopy 4.13 for the interpolation, with our own scripts for the force constants and sums", "known_error": "In our tests of r²SCAN, 11 of 136 crystals with a measured structure had an imaginary mode, and in 7 crystals whose lowest mode was at 20i to 73i cm⁻¹, VASP's lay within 9 cm⁻¹ of it."}, "notes": ["Wavevectors q are in the reciprocal axes of the conventional cell.", "The vibrations are calculated without spin–orbit coupling, which can shift them with such heavy atoms.", "The remaining notes are on the crystal's structure and ground state.", "In our tests on oxides, the gap in r²SCAN with a U missed measured ones by 0.5 eV on average, and was about as often too wide as too narrow.", "r²SCAN+U can choose the wrong magnetic order, or give one to a crystal that really has none.", "With a U, an order of the d orbitals can distort a crystal far more than it really does."], "caution": "Some of these results are doubtful; see the notes after them.", "values": {"conductivity_W_per_m_K": null}, "structure": {"cell": {"a": 5.638, "b": 5.659, "c": 5.66, "alpha": 60.42, "beta": 60.98, "gamma": 60.25}, "sites": [["Pb", "2i", 0.2463, 0.2514, 0.2583], ["Co", "1a", 0, 0, 0], ["Te", "1h", 0.5, 0.5, 0.5], ["O", "2i", 0.2222, 0.3011, 0.714], ["O", "2i", 0.2459, 0.7816, 0.6952], ["O", "2i", 0.3157, 0.7347, 0.2068]], "relaxed_in": "r²SCAN+U (U = 2.3 eV on Co)", "starting_structure": "a calculated one from the Materials Project"}, "ground_state": {"method": "r²SCAN+U", "program": "our DFT code", "energy_above_hull_meV_per_atom": 27, "magnetic_order": "antiferromagnetic"}, "notes_on_the_results": {"notes": ["No conductivity was calculated, since the Boltzmann equation needs every phonon to be real.", "There are imaginary modes at 1 of the 8 wavevectors that were calculated. The lowest calculated mode is 26i cm⁻¹ at q = (1/2, 0, 0). It has 61% of its kinetic energy on Pb and 38% on O, and moves the atoms mostly along b. O moves furthest. So the crystal would distort at 0 K, unless zero-point motion prevents it. Heat can make such a structure stable, which harmonic phonons can't show.", "Its d or f orbitals are ordered, and how its modes split depends on which of their states the search found.", "The remaining notes are on the crystal's structure and ground state.", "The crystal's relaxation began in space group C2/m with 10 atoms in the primitive cell, and didn't keep that symmetry."]}, "run_times": {"this_property": ["Our DFT code, r²SCAN+U single point, 151 runs (spin-polarised): from 38 s (20 atoms, 96 k-points) to 5.3 min (40 atoms, 48 k-points) on 16 vCPUs, summing to 5.8 h.", "Our DFT code, PBEsol+U single point, 4 runs (20 atoms, spin-polarised): from 10 s (24 k-points, light settings) to 24 s (36 k-points) on 4 vCPUs (Intel Xeon), summing to 63 s.", "Our DFT code, PBEsol+U single point (20 atoms, 150 k-points, spin-polarised): 21 s on 16 vCPUs (Intel Xeon).", "Our DFT code, PBEsol+U search for the lowest filling of the orbitals, 2 runs (20 atoms, 12 k-points, spin-polarised, light settings): 12 s to 2.2 min each on 4 vCPUs (Intel Xeon).", "Our DFT code, PBEsol+U relaxation (20 atoms, 36 k-points, spin-polarised, 8 steps): 28 s on 16 vCPUs (Intel Xeon).", "Our DFT code, PBEsol+U single point with band energies, 3 runs (20 atoms, 150 k-points, spin-polarised): from 30 s (bands at 59 k-points) to 57 s (bands at 147 k-points) on 16 vCPUs (Intel Xeon), summing to 2.0 min.", "Our DFT code, PBEsol+U DFPT permittivity and Born charges with their ground state (20 atoms, 64 k-points, further k-points of its own for the field's response, spin-polarised): 4.8 min on 16 vCPUs (Intel Xeon).", "phonopy, phonon spectrum and thermal properties from given force constants (10 atoms): 5 s on 4 vCPUs (Intel Xeon).", "phonopy, phonon density of states from given force constants (10 atoms): 2 s on 4 vCPUs (Intel Xeon).", "Together these used 96 vCPU-hours."]}}